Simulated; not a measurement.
{"formula": "LaRh4In6", "space_group": "I-42m", "property": "optical response and colour of a metal", "method": {"name": "r²SCAN", "program": "dft", "known_error": "In our tests on 21 metals, its reflectance near 633 nm missed the measured one by 4 percentage points in the median, but by 19 to 28 in copper, TiN and AuAl₂, and in an earlier test by 38 in VN."}, "notes": ["The spectrum is that of independent particles, without local fields or spin–orbit coupling. The free electrons' damping isn't calculated, but taken as 0.1 eV. The transitions between bands are smeared by 0.1 eV, and their lifetimes, which would smooth peaks and dips, are left out.", "A reflectance is a flat surface's at normal incidence, and the colour is that of its mirror reflection in daylight. They and ε are means over polarisations. The film is free-standing and has that mean ε, and the sunlight is AM1.5G. The sphere is far smaller than the wavelength, and a value for a range is a mean over photon energy.", "r²SCAN misplaces the f levels of La, so the transitions from or to them are unreliable.", "The lowest plasmon is taken as the first energy at which ε₁ rises through zero with an ε₂ under 2, or under 5 if that zero is sharp. The strongest peak of energy loss can lie far higher. Over 8 eV ε₁ often grazes zero, so the plasmon can be many eV wide, and another zero could have counted. Its energy hasn't been tested against measurement."], "structure": {"cell": {"a": 6.928, "c": 9.938}, "sites": [["La", "2a", 0, 0, 0], ["Rh", "8i", 0.1774, 0.1774, 0.4262], ["In", "4c", 0, 0.5, 0], ["In", "8i", 0.1762, 0.1762, 0.7041]], "relaxed_in": "r²SCAN", "starting_structure": "a calculated one from the Alexandria database"}, "values": {"unscreened_plasma_energy_of_free_electrons_eV": 2.66, "least_unscreened_plasma_energy_over_polarisations_eV": 2.23, "polarisation_of_plasmon_and_onset": "across c", "lowest_plasmon_eV": 11.61, "interband_onset_eV": null, "reflectance_percent": {"450 nm": 47, "550 nm": 52, "633 nm": 56, "650 nm": 56}, "permittivity_at_633_nm": {"ε1": -3.4, "ε2": 18}, "interband_ε2": {"0.5 eV": 101, "0.75 eV": 51, "1 eV": 35, "1.25 eV": 26, "1.5 eV": 22, "2 eV": 17, "3 eV": 11, "5 eV": 7.4}, "plasmonic_quality_−ε1/ε2_at_633_nm": 0.19, "colour_CIELAB": {"L*": 77, "a*": 2, "b*": 6, "C*": 6}, "sunlight_absorbed_by_an_opaque_piece_percent": 43, "daylight_through_a_10_nm_film_percent": 29, "width_of_hyperbolic_range_eV": 0.0, "absorption_of_a_small_sphere_in_water_um2_per_um3": {"400 to 700 nm": 19, "700 to 1350 nm": 5.7}, "mean_interband_ε2_from_800_to_2500_nm": 43}, "ground_state": {"method": "r²SCAN", "program": "dft", "energy_above_hull_meV_per_atom": 66, "magnetic_order": "none"}, "notes_on_the_results": {"notes": ["The free electrons' plasma energy is 2.66 eV (2.9 across c and 2.2 along c). The plasmon is given for light polarised across c, where the crystal conducts best. That polarisation's ε₁ first rises through zero at 0.29 eV, but with an ε₂ of 118 that is too damped to count as a plasmon. The lowest zero that is sharp, or has little loss, is the plasmon at 11.61 eV.", "For light polarised across c, the ε₂ of the transitions between bands is already over 1 at 0.3 eV, the lowest energy that is looked at, so no onset is given. A clear window, in which it stays under 1 just above the plasmon, is looked for only where the plasmon lies under 5 eV.", "The absorption of a small sphere of it in water has no strong, clear peak between 0.5 and 5 eV, but rises to 65 μm² per μm³ by 5 eV. The sphere's plasmon needs ε₁ near −3.5 and a small ε₂.", "From 1.44 eV to 1.88 eV, ε₁ is negative for one polarisation and positive for another, and that is the widest of several such stretches. But to count as hyperbolic it has to be larger in size than ε₂ in both, and no such range is 0.05 eV wide. Within that stretch it comes nearest at 1.61 eV, where ε is −4.8 + 23i across c and 4.0 + 20i along c."]}, "run_times": {"this_property": ["r²SCAN single point with independent-particle optics (11 atoms, 245 k-points, 180 bands, k·p interpolation between the k-points): 2.2 min on 4 vCPUs (AMD EPYC)."]}}